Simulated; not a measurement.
{"formula": "Bi4V2O11", "space_group": "P1", "property": "Bader charges", "method": {"name": "r²SCAN, with Bader's analysis of the density", "program": "our DFT code", "known_error": "In our tests on over 100 crystals, our DFT code's and VASP's mean charges of an element differed by 0.01 e in the median, and by about 0.3 e at most, in perchlorates, where our DFT code's match a calculation with all the electrons."}, "notes": ["Sites are numbered by element in the order of the structure's list, and are given only where an element's atoms differ by 0.05 e or more.", "A Bader charge is not an oxidation state: in a salt it's usually smaller, and in an alloy it also counts how the atoms share the space.", "Our own script averages the atoms' charges, and gives any maximum of the density on a bond between two like atoms of a non-metal or metalloid to those atoms.", "The values leave out spin–orbit coupling."], "caution": "The crystal's structure or ground state is in some doubt; see the notes after the results.", "values": {"mean_charges_e": {"Bi": 2.01, "V": 2.27, "O": -1.14}, "charges_of_unlike_sites_e": {"Bi1": 2.02, "Bi2": 2.0, "Bi3": 1.99, "Bi4": 2.04, "Bi5": 2.0, "Bi6": 2.03, "Bi7": 2.0, "Bi8": 1.99, "Bi9": 1.99, "Bi10": 2.01, "Bi11": 2.02, "Bi12": 2.03, "V1": 2.25, "V2": 2.26, "V3": 2.27, "V4": 2.28, "V5": 2.24, "V6": 2.32, "O1": -1.09, "O2": -1.04, "O3": -1.1, "O4": -1.24, "O5": -1.09, "O6": -1.23, "O7": -1.1, "O8": -1.24, "O9": -1.24, "O10": -1.25, "O11": -1.23, "O12": -1.1, "O13": -1.04, "O14": -1.13, "O15": -1.14, "O16": -1.14, "O17": -1.16, "O18": -1.1, "O19": -1.01, "O20": -1.12, "O21": -1.23, "O22": -1.24, "O23": -1.13, "O24": -1.14, "O25": -1.05, "O26": -1.25, "O27": -1.24, "O28": -1.23, "O29": -1.24, "O30": -1.13, "O31": -0.91, "O32": -1.04, "O33": -1.15}, "mean_basin_volumes_Å3": {"Bi": 18.1, "V": 7.1, "O": 13.8}}, "structure": {"cell": {"a": 5.632, "b": 8.118, "c": 16.622, "alpha": 90.68, "beta": 89.54, "gamma": 109.94}, "sites": [["Bi", "1a", 0, 0, 0], ["Bi", "1a", -0.0025, 0.0103, 0.6642], ["Bi", "1a", 0.0774, 0.3059, 0.172], ["Bi", "1a", 0.0933, 0.326, 0.8356], ["Bi", "1a", 0.1682, 0.3223, 0.4966], ["Bi", "1a", 0.4011, 0.9721, 0.1645], ["Bi", "1a", 0.4405, 0.0082, 0.8338], ["Bi", "1a", 0.5065, -0.0189, 0.5097], ["Bi", "1a", 0.585, 0.2933, 0.3395], ["Bi", "1a", 0.6539, 0.3145, 0.0048], ["Bi", "1a", 0.6643, 0.3321, 0.6738], ["Bi", "1a", 0.9318, 0.9745, 0.3297], ["V", "1a", 0.2241, 0.6649, 0.3548], ["V", "1a", 0.3636, 0.6506, 0.6699], ["V", "1a", 0.3771, 0.658, 0.9823], ["V", "1a", 0.7191, 0.6605, 0.8495], ["V", "1a", 0.7269, 0.6546, 0.1565], ["V", "1a", 0.7651, 0.6449, 0.5042], ["O", "1a", 0.1123, 0.4837, 0.7057], ["O", "1a", 0.125, 0.4731, 0.986], ["O", "1a", 0.4889, 0.7451, 0.4117], ["O", "1a", 0.2583, 0.1329, 0.2459], ["O", "1a", 0.1473, 0.4492, 0.3317], ["O", "1a", 0.2502, 0.1326, 0.4097], ["O", "1a", 0.2251, 0.7988, 0.2772], ["O", "1a", 0.3018, 0.1722, 0.7511], ["O", "1a", 0.3066, 0.1628, 0.0822], ["O", "1a", 0.3026, 0.1694, 0.917], ["O", "1a", 0.2951, 0.1805, 0.5861], ["O", "1a", 0.3312, 0.8515, 0.6661], ["O", "1a", 0.3283, 0.8499, 0.9929], ["O", "1a", 0.3939, 0.6613, 0.8691], ["O", "1a", 0.4469, 0.5876, 0.576], ["O", "1a", 0.4741, 0.6443, 0.0929], ["O", "1a", 0.5736, 0.4358, 0.4606], ["O", "1a", 0.6108, 0.6678, 0.7331], ["O", "1a", 0.6407, 0.6775, 0.2499], ["O", "1a", 0.7093, 0.6585, 0.96], ["O", "1a", 0.7455, 0.1332, 0.4136], ["O", "1a", 0.7709, 0.1354, 0.2479], ["O", "1a", 0.8153, 0.8692, 0.53], ["O", "1a", 0.7878, 0.4618, 0.1477], ["O", "1a", 0.7646, 0.4676, 0.8342], ["O", "1a", 0.7821, 0.1503, 0.916], ["O", "1a", 0.7915, 0.1585, 0.752], ["O", "1a", 0.8144, 0.154, 0.0802], ["O", "1a", 0.7942, 0.1689, 0.5901], ["O", "1a", 0.9828, 0.6945, 0.4163], ["O", "1a", 0.9322, 0.5861, 0.5695], ["O", "1a", 0.964, 0.847, 0.8375], ["O", "1a", 0.9788, 0.8398, 0.1311]], "relaxed_in": "r²SCAN", "starting_structure": "a calculated one from the Materials Project"}, "ground_state": {"method": "r²SCAN", "program": "our DFT code", "energy_above_hull_meV_per_atom": 1, "magnetic_order": "none"}, "notes_on_the_results": {"notes": ["The remaining notes are on the crystal's structure and ground state.", "The crystal's relaxation moved far from the starting structure.", "Such an estimate is often off by about 10 meV per atom. The estimate rests on a structure that a learned potential relaxed, and DFT didn't.", "Without spin–orbit coupling, a wide gap in r²SCAN of an oxide of Bi is typically within about 10% of the measured edge of absorption."]}, "run_times": {"this_property": ["Our DFT code, r²SCAN single point with Bader charges (51 atoms, 60 k-points): 2.2 min on 16 vCPUs (Intel Xeon)."]}}